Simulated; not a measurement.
{"formula": "YMgSi", "space_group": "P-62m", "property": "magnetic ground state among collinear orders", "method": {"name": "r²SCAN", "program": "dft", "known_error": "On metals with no moment on V to Ni or in an f shell in our tests, it told rightly whether a magnet has a net moment or is an antiferromagnet in 4 of 7, gave moments to 7 of 18 that have no magnetic order, and made weak magnets' moments several times too large. Its competing phases and elements may have used any of our builds. Put on one zero, their energies agreed within 0.13 meV per atom in nine of ten, but about one magnetic run in fifty ended in another state."}, "notes": ["The moments are spins alone, and a site's is that within a sphere whose radius is about 0.4 of its atom's shortest bond.", "The polarisation is averaged over about 0.1 eV.", "r²SCAN can give a metal moments that are too large, or that the real one lacks, and can choose the wrong order."], "caution": "Some of these results are doubtful; see the notes after them.", "values": {"magnetic_order": "ferromagnetic", "kind_of_order_is_decided_in_this_method": true, "net_moment_μB_per_formula_unit": 0.87, "magnetisation_T": 0.16, "site_moments_μB": {"Y": 0.25, "Mg": 0.07}, "spin_polarisation_at_fermi_level_percent": 6, "list_of_orders": [{"order": "parallel spins", "energy_meV_per_magnetic_atom": 0}, {"order": "spins opposed in half of the Y–Y pairs at 4.20 Å", "energy_meV_per_magnetic_atom": 9.2}, {"order": "no moments", "energy_meV_per_magnetic_atom": 39}]}, "structure": {"cell": {"a": 7.309, "c": 4.201}, "sites": [["Y", "3f", 0.4033, 0, 0], ["Mg", "3g", 0.7491, 0, 0.5], ["Si", "1a", 0, 0, 0], ["Si", "2d", "1/3", "2/3", 0.5]], "relaxed_in": "r²SCAN", "starting_structure": "a calculated one from the Alexandria database"}, "ground_state": {"method": "r²SCAN", "program": "dft", "energy_above_hull_meV_per_atom": 93}, "notes_on_the_results": {"notes": ["By their coarse meshes of k-points, the list's energies can be several meV off.", "This is the lowest state found from eight collinear starts. The list's distances and energies, per Y, are from rougher runs with fewer k-points, on the structure relaxed from parallel spins. With the two compared states relaxed and with the full k-points, the best other state lies 8.5 meV per Y higher. Most of the moment lies outside the spheres of the atoms that count as magnetic, so these energies aren't couplings between those atoms' spins. The best other state turns over less often than the simplest orders do, as with two layers up and two down, or unevenly, as with one spin in four. None of those simplest orders was found below the state without moments. Against parallel spins, that lies at +30 meV per Y with the full k-points."]}}